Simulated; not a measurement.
{"formula": "Ag2CrO4", "space_group": "Pnma", "property": "relaxed structure and ground state", "method": {"name": "r²SCAN", "program": "dft", "in_general": "The crystal is relaxed with density functional theory in a plane-wave PAW code, using r²SCAN, a meta-GGA functional, with spin. DFT starts from a learned potential's guess (PET-MAD or PET-OMat) where that lies near the starting structure, and from the starting structure too where the guess goes far. A few collinear magnetic orders are tried wherever a moment survives, and the relaxation keeps the starting symmetry unless such an order lowers it. All this is at 0 K, for perfectly ordered crystals, without zero-point energy, spin–orbit coupling, a Hubbard U or long-range dispersion forces."}, "values": {"volume_Å3_per_atom": 13.7, "density_g_per_cm3": 5.74, "formation_energy_eV_per_atom": -1.17, "cohesive_energy_eV_per_atom": 4.11, "band_gap_eV": 1.49, "least_direct_gap_eV": 1.58, "magnetic_order": "none"}, "structure": {"cell": {"a": 10.028, "b": 6.942, "c": 5.51}, "sites": [["Ag", "4a", 0, 0, 0], ["Ag", "4c", 0.1355, 0.25, 0.5086], ["Cr", "4c", 0.3176, 0.25, 0.0223], ["O", "4c", 0.1534, 0.25, 0.0782], ["O", "4c", 0.3496, 0.25, 0.729], ["O", "8d", 0.1152, 0.5566, 0.6482]], "relaxed_in": "r²SCAN", "starting_structure": "a measured one from the Crystallography Open Database", "before_relaxation": {"space_group": "Pnma", "cell": {"a": 10.063, "b": 7.029, "c": 5.54}, "sites": [["Ag", "4a", 0, 0, 0], ["Ag", "4c", 0.134, 0.25, 0.4967], ["Cr", "4c", 0.3161, 0.25, 0.0161], ["O", "4c", 0.1506, 0.25, 0.0677], ["O", "4c", 0.3502, 0.25, 0.7211], ["O", "8d", 0.1155, 0.5647, 0.6417]]}}, "measured": ["Measured at an unlisted temperature: a = 10.063 Å, b = 7.029 Å and c = 5.540 Å (Hackert and Jacobson, Journal of Solid State Chemistry, 1971; COD 1509782). The relaxed volume is 2.1% smaller. In the measured cell, the relaxed fractional coordinates put every atom within 0.07 Å of its measured place."], "notes_on_the_results": {"notes": ["Relaxed Ag₂CrO₄: space group Pnma, 28 atoms in the primitive cell, 13.70 Å³ per atom, 5.74 g/cm³", "Neighbours: Ag1 has 6 O (2 at 2.29, 2 at 2.36 and 2 at 2.62 Å) [AgO₆ octahedron, uneven bonds]. Ag2 has 6 O (4 at 2.27 to 2.47 and 2 at 2.98 Å) [2 more O at 3.14 to 3.21 Å]. Cr has 4 O (3 at 1.65 and 1 at 1.68 Å) [CrO₄ tetrahedron]. O1 has 1 Cr at 1.68 Å and 3 Ag (2 at 2.36 and 1 at 2.38 Å). O2 has 1 Cr at 1.65 Å and 3 Ag (1 at 2.47 and 2 at 2.62 Å). O3 has 1 Cr at 1.65 Å and 3 Ag (1 at 2.27, 1 at 2.29 and 1 at 2.98 Å). The shortest Ag–Cr distance is 3.19 Å and Ag–Ag 3.47 Å.", "DFT ends in this structure both from the starting structure and from a learned potential's guess.", "Formation energy: −1.170 eV per atom, from fcc Ag (space group Fm-3m), antiferromagnetic bcc Cr (space group Im-3m) and O₂ molecules.", "Magnetism: no moments survive from a start with parallel spins.", "Band gap (r²SCAN): 1.49 eV, indirect, from Γ to the zone-boundary point k = (0, 0.5, 0.5). The least direct gap is 1.58 eV, at a point near k = (0, 0, 0.29). Here k is in the reciprocal axes of the conventional cell."]}, "run_times": {"this_calculation": ["The learned potential PET-OMat, first guess at the structure, which DFT may not use (28 atoms): 11 s on 4 vCPUs (AMD EPYC).", "r²SCAN single point, 2 runs (28 atoms, 24 k-points, spin-polarised): 28 to 32 s each on 4 vCPUs (AMD EPYC).", "r²SCAN single point (28 atoms, 108 k-points): 10 s on 16 vCPUs (AMD EPYC).", "r²SCAN relaxation, 2 runs (28 atoms): 8 s (18 k-points, 5 steps) and 14 s (24 k-points, 7 steps) on 16 vCPUs (AMD EPYC).", "r²SCAN single point with band energies, 2 runs (28 atoms, 24 k-points): 8 s (bands at 23 k-points) and 12 s (bands at 64 k-points) on 16 vCPUs (AMD EPYC).", "r²SCAN single point with band energies (28 atoms, 24 k-points, bands at 10 k-points): 19 s on 4 vCPUs (AMD EPYC).", "Together these used 20 vCPU-minutes."]}}